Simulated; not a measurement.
{"reaction": "Zn(OSiMe3)2 → Zn(OSiMe3) + OSiMe3", "what": "Loss of OSiMe3 from bis(trimethylsiloxo)zinc as a radical, in the gas", "ligands": {"OSiMe3": "trimethylsiloxo"}, "about": "Each species is calculated as one uncharged molecule in vacuum, in its lowest form found, whatever its form in a real solid, liquid or vapour. Molecules are chosen to fill series, and some have never been made.", "series": ["Loss of OSiMe3 from M(OSiMe3)2 as a radical, in the gas", "Loss of X from ZnX2 as a radical, in the gas", "Loss of OSiMe3 from Zn(OSiMe3)Z as a radical, in the gas"], "method": {"program": "The DFT code, in Gaussian basis sets, with all electrons and scalar relativity (X2C).", "structures": "Shapes, conformers and spins were searched with the learned potential OrbMol-v2. The lowest few of each spin were then relaxed in PBE0-D3(BJ), which also gave the harmonic vibrations. That used x2c-TZVPPall on C and H, and the energies' basis on other atoms.", "energies": "Single points on those structures, each with a search for lower electronic states, in x2c-TZVPPall (quadruple zeta from K on) with added diffuse functions, and with no counterpoise correction. Open shells are unrestricted, and so is a singlet where that lowers it. Each species has the spin that is lowest in ωB97M-V, which is the main method. ωB97M(2) is a double hybrid.", "CCSD(T)": "On restricted Hartree–Fock orbitals, in x2c-TZVPPall, plus MP2's change on going to x2c-QZVPPall with added diffuse functions. Hf to Hg instead have cc-pwCVTZ-PP and cc-pwCVQZ-PP, with core potentials. The valence is correlated, with any shells just under it, and the rest is frozen. It isn't extrapolated to a complete basis.", "thermal_terms": "An ideal gas at 1 bar, of rigid rotors with PBE0-D3(BJ)'s unscaled harmonic vibrations. The entropy of modes under about 100 cm⁻¹ is damped by Grimme's formula. Only one conformer counts, so entropies and free energies of floppy molecules are rough. All the methods share these terms, and the spin–orbit shift.", "charges_and_bond_orders": "Intrinsic charges and spin populations come from the DFT code's own form of intrinsic atomic orbitals, and bond orders are Wiberg–Mayer indices in similar orbitals.", "spin_orbit_coupling": "Only degenerate radicals' first-order lowering is counted, from their PBE0 orbitals, or for a free atom from the DFT code's built-in PBE atom."}, "check_against_measurements": "This reaction counts as unchecked, as the check had too few cases like it. On 36 measured main-group bond enthalpies (nearly all to H, halogens or alkyls, and none of them to Ga or In), ωB97M-V is off by a mean of 10 kJ/mol (3.1%), and passes the marks that were set beforehand.", "check_of_the_search": "Of 139 random reactions that were searched again, with 2.5 times the effort and other random starts, 0 of 263 species and 2 of 32 saddles came out over 4 kJ/mol lower. The largest fall in a barrier was 41 kJ/mol (13%). The reaction enthalpies moved by a mean of 0.1 kJ/mol (0.04%). That leaves out 1 whose repeat hadn't ended.", "products_less_reactants": {"enthalpy_at_298_K_kJ_per_mol": {"ωB97M-V": 428.5, "PBE0-D3(BJ)": 412.3, "r²SCAN-D4": 410.1, "ωB97M(2)": 436.0, "CCSD(T)": 448.8}, "agreement": "The 5 values agree on its sign. They span 39 kJ/mol, or 9% of ωB97M-V's.", "its_parts_kJ_per_mol": {"ωB97M-V electronic energy": 437.3, "spin–orbit shift": -0.7, "PBE0-D3(BJ) zero-point energy": -8.3, "heating to 298 K": 0.3}, "PBE0-D3(BJ)_entropy_at_298_K_J_per_mol_K": 178, "ωB97M-V_Gibbs_energy_at_1_bar_kJ_per_mol": {"298 K": 375, "500 K": 337, "700 K": 298}, "D3(BJ)_dispersion's_part_of_PBE0's_value_kJ_per_mol": 11.2}, "the_broken_bond_in_PBE0-D3(BJ)": {"ligand": "OSiMe3", "distances_Å": {"Zn–O": 1.741}, "bond_order": 0.46, "relaxed_force_constant_N_per_m": 389, "ligand's_intrinsic_charge_e": -0.72, "ligand's_Bader_charge_e": -0.63, "electronic_energy_to_part_the_unrelaxed_fragments_kJ_per_mol": 429, "their_relaxation_afterwards_kJ_per_mol": {"the rest": -4, "the ligand": -5}}, "ceilings_on_the_rate": {"method": "A rough ceiling, as no path was searched: the equilibrium constant, times the rate at which the two products would rejoin if every collision of hard spheres 5 Å across did so, and at most kT/h. A barrier to rejoining, a change of spin or the need to line up makes the real rate lower, perhaps by powers of ten. It's the forward rate alone, in the high-pressure limit, so a small molecule at a reactor's pressure can be far slower, and a surface far faster. The rates aren't checked against measurements, and an error of 10 kJ/mol changes one 8-fold at 300 °C. The methods share their entropies, whose error can be tenfold too, and isn't in the spread.", "200 °C": {"log10_of_the_rate_per_s": {"ωB97M-V": -28.0, "PBE0-D3(BJ)": -26.2, "r²SCAN-D4": -26.0, "ωB97M(2)": -28.9, "CCSD(T)": -30.3}, "spread_across_methods_in_powers_of_ten": 4.3, "in_ωB97M-V": {"set_by": "the products' parting", "ΔH_kJ_per_mol": 427, "log10_of_the_prefactor_of_exp(−ΔH/RT)_per_s": 19.1}}, "300 °C": {"log10_of_the_rate_per_s": {"ωB97M-V": -19.7, "PBE0-D3(BJ)": -18.3, "r²SCAN-D4": -18.1, "ωB97M(2)": -20.4, "CCSD(T)": -21.6}, "spread_across_methods_in_powers_of_ten": 3.5, "in_ωB97M-V": {"set_by": "the products' parting", "ΔH_kJ_per_mol": 426, "log10_of_the_prefactor_of_exp(−ΔH/RT)_per_s": 19.1}}, "400 °C": {"log10_of_the_rate_per_s": {"ωB97M-V": -13.9, "PBE0-D3(BJ)": -12.6, "r²SCAN-D4": -12.5, "ωB97M(2)": -14.5, "CCSD(T)": -15.5}, "spread_across_methods_in_powers_of_ten": 3.0, "in_ωB97M-V": {"set_by": "the products' parting", "ΔH_kJ_per_mol": 424, "log10_of_the_prefactor_of_exp(−ΔH/RT)_per_s": 19.0}}}, "species": [{"species": "Zn(OSiMe3)2", "name": "bis(trimethylsiloxo)zinc", "formula": "C6H18O2Si2Zn", "spin": "singlet", "starts_relaxed": {"by the learned potential": 32, "by DFT, until clearly higher": 3}, "in_PBE0-D3(BJ)": {"bonds_to_the_centre": [{"ligand": "OSiMe3", "count": 2, "distances_Å": {"Zn–O": 1.741}, "bond_order": 0.46, "relaxed_force_constant_N_per_m": 389, "ligand's_intrinsic_charge_e": -0.72}], "angles_degrees": {"O–Zn–O": [177]}, "centre's_charge_e": {"intrinsic": 1.45, "Bader": 1.26}, "dipole_moment_D": 0.96, "highest_filled_level_eV": -7.66, "orbital_gap_eV": 6.7, "zero_point_energy_kJ_per_mol": 604.1, "entropy_at_298_K_J_per_mol_K": 610, "strongest_harmonic_infrared_bands_[cm⁻¹,km/mol]": [[756, 75], [854, 422], [994, 852], [1008, 156], [1272, 224]], "atoms_Å": "Zn 0.000 0.000 0.000; C -0.015 -0.554 3.593; Si 0.020 -1.982 2.378; C -1.225 -3.280 2.876; C 1.740 -2.719 2.355; O -0.382 -1.454 0.878; H -1.002 -0.087 3.622; H 0.224 -0.889 4.606; H 0.716 0.216 3.326; H -1.225 -4.108 2.164; H -2.233 -2.862 2.904; H -0.999 -3.686 3.865; H 1.803 -3.537 1.634; H 2.016 -3.113 3.336; H 2.488 -1.971 2.078; C 2.563 2.999 -1.766; Si 1.105 2.818 -0.613; C -0.076 4.246 -0.850; C 1.710 2.791 1.165; O 0.323 1.418 -0.958; H 2.235 2.985 -2.808; H 3.276 2.182 -1.630; H 3.092 3.939 -1.592; H 0.416 5.203 -0.665; H -0.463 4.259 -1.872; H -0.928 4.168 -0.171; H 2.236 3.715 1.419; H 2.405 1.965 1.337; H 0.878 2.687 1.868"}}, {"species": "Zn(OSiMe3)", "name": "(trimethylsiloxo)zinc", "formula": "C3H9OSiZn", "spin": "doublet", "⟨S²⟩_in_ωB97M-V": 0.753, "starts_relaxed": {"by the learned potential": 24, "by DFT, until clearly higher": 2}, "in_PBE0-D3(BJ)": {"bonds_to_the_centre": [{"ligand": "OSiMe3", "count": 1, "distances_Å": {"Zn–O": 1.795}, "bond_order": 0.44, "relaxed_force_constant_N_per_m": 280, "ligand's_intrinsic_charge_e": -0.81}], "centre's_charge_e": {"intrinsic": 0.81, "Bader": 0.64}, "centre's_intrinsic_spin_population": 0.8, "dipole_moment_D": 1.61, "highest_filled_level_eV": -6.37, "orbital_gap_eV": 3.17, "zero_point_energy_kJ_per_mol": 300.4, "entropy_at_298_K_J_per_mol_K": 421, "strongest_harmonic_infrared_bands_[cm⁻¹,km/mol]": [[756, 47], [851, 202], [974, 535], [1269, 120], [3128, 49]], "atoms_Å": "Zn 0.000 0.000 0.000; C 3.137 1.279 1.992; Si 2.929 1.261 0.129; C 2.504 2.994 -0.445; C 4.522 0.705 -0.676; O 1.756 0.206 -0.309; H 3.372 0.280 2.368; H 3.946 1.949 2.294; H 2.225 1.620 2.490; H 1.585 3.354 0.025; H 3.299 3.701 -0.196; H 2.359 3.022 -1.528; H 4.422 0.691 -1.764; H 4.790 -0.302 -0.351; H 5.348 1.374 -0.421"}}, {"species": "OSiMe3", "name": "trimethylsiloxyl radical", "formula": "C3H9OSi", "smiles": "C[Si](C)(C)[O]", "spin": "doublet", "⟨S²⟩_in_ωB97M-V": 0.754}], "run_times": ["search over shapes, conformers and spins, with the learned potential OrbMol-v2, 3 runs (14 to 29 atoms): 21 to 98 s each on 4 vCPUs (AMD EPYC, Intel Xeon).", "PBE0-D3(BJ) relaxations and vibrations, in the DFT code (29 atoms): 474 s on 16 vCPUs (AMD EPYC).", "single points in four functionals, with PBE0's charges and bond orders, in the DFT code (29 atoms): 189 s on 16 vCPUs (AMD EPYC).", "PBE0-D3(BJ) relaxations and vibrations, in the DFT code (15 atoms): 197 s on 8 vCPUs (Intel Xeon).", "single points in four functionals, with PBE0's charges and bond orders, in the DFT code (15 atoms): 93 s on 8 vCPUs (AMD EPYC).", "PBE0-D3(BJ) relaxations and vibrations, in the DFT code (14 atoms): 65 s on 4 vCPUs (AMD EPYC).", "single points in four functionals, with PBE0's charges and bond orders, in the DFT code (14 atoms): 90 s on 4 vCPUs (AMD EPYC).", "CCSD(T) in a triple-zeta basis, and MP2 in a quadruple-zeta one, in the DFT code (29 atoms): 42 s on one H200.", "CCSD(T) in a triple-zeta basis, and MP2 in a quadruple-zeta one, in the DFT code, in which at least one calculation stopped for want of memory (15 atoms): 88 s on 16 vCPUs (AMD EPYC).", "CCSD(T) in a triple-zeta basis, and MP2 in a quadruple-zeta one, in the DFT code (15 atoms): 698 s on 32 vCPUs (AMD EPYC).", "CCSD(T) in a triple-zeta basis, and MP2 in a quadruple-zeta one, in the DFT code (14 atoms): 172 s on 16 vCPUs (AMD EPYC).", "PBE0-D3(BJ) single points of the two unrelaxed fragments, in the DFT code (14 atoms): 25 s on 8 vCPUs (AMD EPYC)."]}